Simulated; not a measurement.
{"formula": "BaCaPdO3", "space_group": "C2/m", "property": "electric field gradients and quadrupole couplings", "method": {"name": "r²SCAN", "program": "dft", "known_error": "In our tests on 74 crystals, 83 quadrupole couplings of various elements lay typically 10% from the measured ones, and within 25% four times in five, though small ones can be far off."}, "notes": ["The gradients are for atoms at rest. Vzz is the tensor's principal value of largest size. A coupling is the size of eQVzz/h, for the isotope's tabulated quadrupole moment Q (Stone, IAEA, INDC(NDS)-0833, 2021). A site's number counts its element's sites in the structure's order."], "caution": "The crystal's structure or ground state is in some doubt; see the notes after the results.", "values": {"sites": {"Ba": {"Vzz_1e21_V_per_m2": -7.77, "asymmetry": 0.28, "isotope": "137Ba", "quadrupole_coupling_size_MHz": 44.4, "highest_NQR_line_MHz": 22.5}, "Ca": {"Vzz_1e21_V_per_m2": -2.1, "asymmetry": 0.08, "isotope": "43Ca", "quadrupole_coupling_size_MHz": 2.07, "highest_NQR_line_MHz": 0.443}, "Pd": {"Vzz_1e21_V_per_m2": null}, "O1": {"Vzz_1e21_V_per_m2": 14.9, "asymmetry": 0.24, "Vzz_axis": "along b (towards a neighbouring Pd)", "isotope": "17O", "quadrupole_coupling_size_MHz": 9.23, "highest_NQR_line_MHz": 2.74}, "O2": {"Vzz_1e21_V_per_m2": 9.16, "asymmetry": 0.08, "Vzz_axis": "towards a neighbouring Pd", "isotope": "17O", "quadrupole_coupling_size_MHz": 5.67, "highest_NQR_line_MHz": 1.7}, "O3": {"Vzz_1e21_V_per_m2": 8.78, "asymmetry": 0.01, "Vzz_axis": "towards a neighbouring Pd", "isotope": "17O", "quadrupole_coupling_size_MHz": 5.44, "highest_NQR_line_MHz": 1.63}}}, "structure": {"cell": {"a": 13.2, "b": 3.978, "c": 7.231, "beta": 105.56}, "sites": [["Ba", "4i", 0.1445, 0, 0.0769], ["Ca", "4i", 0.1488, 0, 0.5691], ["Pd", "4i", 0.4978, 0, 0.7292], ["O", "4i", 0, 0, 0.2966], ["O", "4i", 0.3356, 0, 0.6475], ["O", "4i", 0.3425, 0, 0.1942]], "relaxed_in": "r²SCAN", "starting_structure": "a calculated one from the Alexandria database"}, "ground_state": {"method": "r²SCAN", "program": "dft", "energy_above_hull_meV_per_atom": 50, "magnetic_order": "none"}, "notes_on_the_results": {"notes": ["In 10²¹ V/m², Vzz comes out as −5.94 (asymmetry 0.69) at Pd. That isn't given as a value, since it's what is left of large parts that cancel, on which our codes have disagreed.", "By Löwdin's projections, O1's p orbital along the axis of Vzz holds 1.44 electrons, and the two across it 1.78 each on average; O2's p orbital along the axis of Vzz holds 1.52 electrons, and the two across it 1.74 each on average; O3's p orbital along the axis of Vzz holds 1.50 electrons, and the two across it 1.74 each on average. These counts move charge from anions to cations, so they compare only between sites with like neighbours, and to about 0.03 electron. In our tests such counts followed large changes of a gradient, but not always those of about 10%.", "The remaining notes are on the crystal's structure and ground state.", "In our tests on compounds of Rh, Ir, Pd, Pt or Au with oxygen or a halogen, so narrow a gap in r²SCAN was typically 45 to 65% narrower than HSE06's, which may itself be too wide."]}, "run_times": {"this_property": ["r²SCAN single point with electric field gradients (12 atoms, 225 k-points): 15 s on 4 vCPUs (AMD EPYC).", "r²SCAN single point (12 atoms, 225 k-points): 24 s on 4 vCPUs (AMD EPYC).", "Together these used 2.6 vCPU-minutes."]}}